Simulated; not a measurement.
{"formula": "Na9U3Si4O20F2", "space_group": "P2/m", "property": "refractive index and optical absorption", "method": {"name": "r²SCAN+U by independent particles, moved to HSE06's gap, without excitons, local fields, phonons or spin–orbit coupling", "program": "dft", "known_error": "We have no test on magnets, and in our tests on 54 other crystals with direct gaps over 1.2 eV, it missed the refractive index measured below the gap by 3% on average."}, "notes": ["Spin–orbit coupling, which is left out, splits a partly filled f shell, and may change the gap and this spectrum markedly.", "The onsets share the error of HSE06's gap. We have no test on such magnets, and in our tests on four magnetic dioxides of actinides HSE06 missed the measured gap by 0.3 eV on average.", "The remaining notes are on the crystal's structure and ground state.", "The ground state's moments on uranium are the spins alone, without the orbital moments that spin–orbit coupling brings. The real moments on uranium, and their order, may be quite different, or they may vanish.", "The ground state's band edges weren't searched for again with spin–orbit coupling, so its gap with that may be too wide. The ground state's two gaps alone don't show whether spin–orbit coupling has inverted the bands.", "In our tests on UO₂, CeO₂ and CeF₃, the gap in r²SCAN+U was about 1 to 3 eV too narrow (against the measured gaps in Chen and Kaltsoyannis, J. Phys. Chem. C 126, 11426, 2022; Lukens et al., Chemical Science, 2023; and Itoh et al., Journal of Luminescence, 2009).", "With spin–orbit coupling a gap in r²SCAN+U is usually too narrow, unless the bands are inverted, so it needn't be nearer the real one than the gap without.", "r²SCAN+U can choose the wrong magnetic order, or give one to a crystal that really has none."], "caution": "Some of these results are doubtful; see the notes after them.", "structure": {"cell": {"a": 5.866, "b": 7.391, "c": 11.811, "beta": 95.08}, "sites": [["Na", "1a", 0, 0, 0], ["Na", "2j", 0.5, 0.248, 0], ["Na", "2k", 0, 0.2725, 0.5], ["Na", "2l", 0.5, 0.274, 0.5], ["Na", "2n", 0.2822, 0.5, 0.7209], ["U", "1b", 0, 0.5, 0], ["U", "2m", 0.2878, 0, 0.713], ["Si", "4o", 0.2022, 0.2828, 0.2366], ["O", "2m", 0.2638, 0, 0.5545], ["O", "2m", 0.3154, 0, 0.8706], ["O", "2n", 0.1938, 0.5, 0.2597], ["O", "2n", 0.2612, 0.5, 0.9137], ["O", "4o", 0.0115, 0.2059, 0.6984], ["O", "4o", 0.1745, 0.2517, 0.1013], ["O", "4o", 0.4481, 0.2158, 0.297], ["F", "2n", 0.2555, 0.5, 0.5334]], "relaxed_in": "r²SCAN+U (U = 1 eV on uranium)", "starting_structure": "a calculated one from the Materials Project"}, "values": {"refractive_index_at_long_wavelengths": 1.69, "electronic_permittivity": 2.84, "refractive_index_at_589_nm": 1.71, "refractive_index_at_589_nm_by_polarisation": {"along b": 1.67, "at 32° from a": 1.71, "at 27° from c": 1.75}, "birefringence_at_long_wavelengths": 0.086, "birefringence_at_589_nm": 0.085, "abbe_number": null, "onset_of_direct_absorption_at_1_per_μm_eV": 4.46, "onset_above_band_gap_eV": 2.45, "onset_of_direct_absorption_at_10_per_μm_eV": 4.85, "direct_absorption_at_589_nm_per_μm": 0, "efficiency_of_an_ideal_solar_cell_0.5_μm_thick_by_direct_absorption_percent": 0.7}, "ground_state": {"method": "r²SCAN+U", "program": "dft", "energy_above_hull_meV_per_atom": 0, "magnetic_order": "ferromagnetic", "kind_of_order_is_decided_in_this_method": false}, "notes_on_the_results": {"notes": ["Every transition is moved up by 1.34 eV, which makes the least direct gap 2.01 eV, as in HSE06. That is also its band gap.", "The transition across r²SCAN+U's least direct gap, at Γ, is forbidden or nearly so: its Kane energy 2|p|²/m is under 0.01 eV. No transition at that point up to 3.0 eV higher has a mean Kane energy of 1 eV.", "Direct absorption that is under 1 per μm, but can still matter in a thick piece, begins at the least direct gap of 2.01 eV.", "Some polarisation reaches 1 per μm at 4.20 eV, but from 4.21 to 4.44 eV none does, and only at 4.88 eV do they all. The first polarisation lies along b and the last perpendicular to the ab plane, 90° apart. In between, the strongest absorption falls back to 0.33 per μm, at 4.36 eV.", "Up to 9 eV, the mean ε₂, smoothed by 0.1 eV, has peaks of 0.77 at 4.9 eV and 1.4 at 7.7 eV.", "The mean index rises by 0.0198 from 656 to 486 nm, for an Abbe number of 36.1, which doesn't count, since the crystal absorbs at or near those wavelengths.", "Sunlight (AM1.5G) offers 14.4 mA/cm² above the band gap of 2.01 eV, of which a film 500 nm thick on a mirror, with no reflection at its front, absorbs 0.5. With only the radiative loss of a perfect absorber with that gap, a film's efficiency would be 0.7%. That is as uncertain as the absorption near the edge.", "The shift exceeds the gap that it corrects, so the strength of the absorption near the edge is uncertain. Where that absorption is strong, the index is uncertain too, even at long wavelengths. In a magnet one shift for all transitions is crude, and those within an ion's own shell, which colour many such crystals, are missing. With uranium, spin–orbit coupling could lower the edge by anything from almost nothing to about 1.2 eV, and no value from this spectrum is corrected for that. If p, d or f levels of uranium form a band edge, spin–orbit coupling mixes them, which can brighten a weak or forbidden transition, though not one that parity forbids, and can shrink the spread between polarisations. r²SCAN+U misplaces the f levels of uranium, so the transitions from or to them are unreliable.", "A weaker band lies below the main absorption, and the onset at 1 per μm may be either's.", "The remaining notes are on the crystal's structure and ground state.", "The magnetic order is undecided, since the lowest states are too close to rank with confidence."]}, "run_times": {"this_property": ["HSE06 single point with band energies (38 atoms, 18 k-points, bands at 7 k-points, spin-polarised): 16 min on 16 vCPUs (AMD EPYC).", "HSE06 single point with band energies (38 atoms, 18 k-points, bands at 7 k-points, spin-polarised): 4.3 min on 32 vCPUs (AMD EPYC).", "PBEsol+U single point, 2 runs (38 atoms, 6 k-points, spin-polarised): 34 to 39 s each on 4 vCPUs (AMD EPYC).", "PBEsol+U search for the lowest filling of the orbitals (38 atoms, 6 k-points, spin-polarised, light settings): 3.4 min on 4 vCPUs (AMD EPYC).", "r²SCAN+U single point with independent-particle optics, 2 runs (38 atoms, 96 k-points, spin-polarised): 3.2 min (1 k-point for the optics, 84 empty bands) and 50 min (147 empty bands, k·p interpolation between the k-points) on 16 vCPUs (AMD EPYC).", "Together these used 21 vCPU-hours."]}}